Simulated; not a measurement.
{"series": "O going under Mo₃Si(110)", "what_changes": "the coverage", "about": "These values are gathered from the members' own records, and the series may have further members that aren't given here. A pair of members is compared in the methods that have both. The methods disagree on it if two put it in opposite orders, each by more than any stated margin, and it's otherwise too close to tell if one is within that margin. Signs are counted likewise. A percentage is null where the mean size is within the margin. Agreement between methods doesn't show that they're right.", "quantities": [{"quantity": "the shallow state's energy over that on the face, in eV", "methods_and_checks": ["Plane-wave PAW DFT in VASP 6.6.1, with its usual datasets at 450 eV. rev-vdW-DF2 made the structures, from the proposals of the learned potential PET-MAD. RPBE, BEEF-vdW and r²SCAN+rVV10 are single points on those, with all lengths scaled to each one's own lattice. The face is an ideal one, in a small cell with no other defect, and energies are electronic unless they say otherwise. The shallow zone is the first 2 to 3 Å under the face, and the deep one the next as many. The values are for one atom going under, while any others stay on the face. Our check against measurements, mostly quoted ones, had only lone atoms in pure metals, with no halogen and only two on a lattice site. It added the interstitials' zero-point energies. For the deepest H's energy against the enthalpy of solution in the bulk, in 14 cases (H), rev-vdW-DF2 was off by a mean 0.11 eV (24% of their mean size), and by 21% in the changes between them, which met our mark. The first figure is 42% in RPBE, 52% in BEEF-vdW and 23% in r²SCAN+rVV10. For the face's state against the deepest, beside the enthalpy of segregation, in 15 cases (C, S, Si and H), rev-vdW-DF2 was off by a mean 0.29 eV (23% of their mean size), and by 56% in the changes between them, which missed our mark. The first figure is 25% in RPBE, 25% in BEEF-vdW and 30% in r²SCAN+rVV10. Those on a lattice site were off by 0.70 eV (50%) and 0.75 eV (79%), against measurements that we had marked beforehand as weak. For the barriers against measured ones, most of which are of diffusion in the bulk and were set beside the inner hop's, in 15 cases (C, H, N and O), rev-vdW-DF2 was off by a mean 0.24 eV (18% of their mean size), and by 34% in the changes between them, which missed our mark. The first figure is 17% in RPBE, 19% in BEEF-vdW and 19% in r²SCAN+rVV10."], "members": [{"member": "1.5 on each nm²", "rev-vdW-DF2": 2.79, "RPBE": 3.05, "BEEF-vdW": 3.0, "r²SCAN+rVV10": 3.12}, {"member": "4.4 on each nm²", "note": "The shallow state has one of the film's atoms 1.3 Å off its site, so its energy includes that rearrangement.", "rev-vdW-DF2": 1.63, "RPBE": 1.89, "BEEF-vdW": 1.74, "r²SCAN+rVV10": 1.83}, {"member": "10.3 on each nm²", "note": "The shallow state isn't the lowest that was found. A structure with a further guest on another site lies 1.48 eV lower, in rev-vdW-DF2 on the structures' mesh, and such structures weren't sought for themselves.", "rev-vdW-DF2": 2.01, "RPBE": 2.1, "BEEF-vdW": 2.09, "r²SCAN+rVV10": 2.27}], "agreement": {"margin": 0.05, "all methods": {"on_each_member's_sign": {"agree": 3, "disagree": 0}, "on_each_pair's_order": {"agree": 3, "disagree": 0}}, "RPBE against rev-vdW-DF2": {"on_each_member's_sign": {"agree": 3, "disagree": 0}, "on_each_pair's_order": {"agree": 3, "disagree": 0}, "mean_difference": 0.203, "mean_absolute_difference_as_percent_of_the_mean_size": 9.5, "mean_absolute_difference_in_changes_between_members_as_percent_of_their_mean_size": 14.7}, "BEEF-vdW against rev-vdW-DF2": {"on_each_member's_sign": {"agree": 3, "disagree": 0}, "on_each_pair's_order": {"agree": 3, "disagree": 0}, "mean_difference": 0.133, "mean_absolute_difference_as_percent_of_the_mean_size": 6.2, "mean_absolute_difference_in_changes_between_members_as_percent_of_their_mean_size": 11.2}, "r²SCAN+rVV10 against rev-vdW-DF2": {"on_each_member's_sign": {"agree": 3, "disagree": 0}, "on_each_pair's_order": {"agree": 3, "disagree": 0}, "mean_difference": 0.263, "mean_absolute_difference_as_percent_of_the_mean_size": 12.3, "mean_absolute_difference_in_changes_between_members_as_percent_of_their_mean_size": 11.2}}}, {"quantity": "the deep state's energy over that on the face, in eV", "methods_and_checks": ["Plane-wave PAW DFT in VASP 6.6.1, with its usual datasets at 450 eV. rev-vdW-DF2 made the structures, from the proposals of the learned potential PET-MAD. RPBE, BEEF-vdW and r²SCAN+rVV10 are single points on those, with all lengths scaled to each one's own lattice. The face is an ideal one, in a small cell with no other defect, and energies are electronic unless they say otherwise. The shallow zone is the first 2 to 3 Å under the face, and the deep one the next as many. The values are for one atom going under, while any others stay on the face. Our check against measurements, mostly quoted ones, had only lone atoms in pure metals, with no halogen and only two on a lattice site. It added the interstitials' zero-point energies. For the deepest H's energy against the enthalpy of solution in the bulk, in 14 cases (H), rev-vdW-DF2 was off by a mean 0.11 eV (24% of their mean size), and by 21% in the changes between them, which met our mark. The first figure is 42% in RPBE, 52% in BEEF-vdW and 23% in r²SCAN+rVV10. For the face's state against the deepest, beside the enthalpy of segregation, in 15 cases (C, S, Si and H), rev-vdW-DF2 was off by a mean 0.29 eV (23% of their mean size), and by 56% in the changes between them, which missed our mark. The first figure is 25% in RPBE, 25% in BEEF-vdW and 30% in r²SCAN+rVV10. Those on a lattice site were off by 0.70 eV (50%) and 0.75 eV (79%), against measurements that we had marked beforehand as weak. For the barriers against measured ones, most of which are of diffusion in the bulk and were set beside the inner hop's, in 15 cases (C, H, N and O), rev-vdW-DF2 was off by a mean 0.24 eV (18% of their mean size), and by 34% in the changes between them, which missed our mark. The first figure is 17% in RPBE, 19% in BEEF-vdW and 19% in r²SCAN+rVV10."], "members": [{"member": "1.5 on each nm²", "rev-vdW-DF2": 3.0, "RPBE": 3.19, "BEEF-vdW": 3.15, "r²SCAN+rVV10": 3.14}, {"member": "4.4 on each nm²", "note": "The shallow state has one of the film's atoms 1.3 Å off its site, so its energy includes that rearrangement.", "rev-vdW-DF2": 3.22, "RPBE": 3.4, "BEEF-vdW": 3.4, "r²SCAN+rVV10": 3.45}, {"member": "10.3 on each nm²", "note": "The shallow state isn't the lowest that was found. A structure with a further guest on another site lies 1.48 eV lower, in rev-vdW-DF2 on the structures' mesh, and such structures weren't sought for themselves.", "rev-vdW-DF2": 3.07, "RPBE": 3.23, "BEEF-vdW": 3.2, "r²SCAN+rVV10": 3.26}], "agreement": {"margin": 0.05, "all methods": {"on_each_member's_sign": {"agree": 3, "disagree": 0}, "on_each_pair's_order": {"agree": 2, "disagree": 0, "too_close_to_tell": 1}}, "RPBE against rev-vdW-DF2": {"on_each_member's_sign": {"agree": 3, "disagree": 0}, "on_each_pair's_order": {"agree": 2, "disagree": 0, "too_close_to_tell": 1}, "mean_difference": 0.177, "mean_absolute_difference_as_percent_of_the_mean_size": 5.7, "mean_absolute_difference_in_changes_between_members_as_percent_of_their_mean_size": 13.6}, "BEEF-vdW against rev-vdW-DF2": {"on_each_member's_sign": {"agree": 3, "disagree": 0}, "on_each_pair's_order": {"agree": 2, "disagree": 0, "too_close_to_tell": 1}, "mean_difference": 0.153, "mean_absolute_difference_as_percent_of_the_mean_size": 5.0, "mean_absolute_difference_in_changes_between_members_as_percent_of_their_mean_size": 22.7}, "r²SCAN+rVV10 against rev-vdW-DF2": {"on_each_member's_sign": {"agree": 3, "disagree": 0}, "on_each_pair's_order": {"agree": 3, "disagree": 0}, "mean_difference": 0.187, "mean_absolute_difference_as_percent_of_the_mean_size": 6.0, "mean_absolute_difference_in_changes_between_members_as_percent_of_their_mean_size": 40.9}}}, {"quantity": "the barrier from the face to the shallow state, in eV", "methods_and_checks": ["Plane-wave PAW DFT in VASP 6.6.1, with its usual datasets at 450 eV. rev-vdW-DF2 made the structures, from the proposals of the learned potential PET-MAD. RPBE, BEEF-vdW and r²SCAN+rVV10 are single points on those, with all lengths scaled to each one's own lattice. The face is an ideal one, in a small cell with no other defect, and energies are electronic unless they say otherwise. The shallow zone is the first 2 to 3 Å under the face, and the deep one the next as many. The values are for one atom going under, while any others stay on the face. Our check against measurements, mostly quoted ones, had only lone atoms in pure metals, with no halogen and only two on a lattice site. It added the interstitials' zero-point energies. For the deepest H's energy against the enthalpy of solution in the bulk, in 14 cases (H), rev-vdW-DF2 was off by a mean 0.11 eV (24% of their mean size), and by 21% in the changes between them, which met our mark. The first figure is 42% in RPBE, 52% in BEEF-vdW and 23% in r²SCAN+rVV10. For the face's state against the deepest, beside the enthalpy of segregation, in 15 cases (C, S, Si and H), rev-vdW-DF2 was off by a mean 0.29 eV (23% of their mean size), and by 56% in the changes between them, which missed our mark. The first figure is 25% in RPBE, 25% in BEEF-vdW and 30% in r²SCAN+rVV10. Those on a lattice site were off by 0.70 eV (50%) and 0.75 eV (79%), against measurements that we had marked beforehand as weak. For the barriers against measured ones, most of which are of diffusion in the bulk and were set beside the inner hop's, in 15 cases (C, H, N and O), rev-vdW-DF2 was off by a mean 0.24 eV (18% of their mean size), and by 34% in the changes between them, which missed our mark. The first figure is 17% in RPBE, 19% in BEEF-vdW and 19% in r²SCAN+rVV10."], "members": [{"member": "1.5 on each nm²", "rev-vdW-DF2": 2.84, "RPBE": 3.09, "BEEF-vdW": 3.03, "r²SCAN+rVV10": 3.18}, {"member": "4.4 on each nm²", "note": "The shallow state has one of the film's atoms 1.3 Å off its site, so its energy includes that rearrangement.", "rev-vdW-DF2": 1.71, "RPBE": 1.91, "BEEF-vdW": 1.78, "r²SCAN+rVV10": 1.93}, {"member": "10.3 on each nm²", "note": "The shallow state isn't the lowest that was found. A structure with a further guest on another site lies 1.48 eV lower, in rev-vdW-DF2 on the structures' mesh, and such structures weren't sought for themselves.", "rev-vdW-DF2": 2.03, "RPBE": 2.1, "BEEF-vdW": 2.1, "r²SCAN+rVV10": 2.29}], "agreement": {"margin": 0.05, "all methods": {"on_each_member's_sign": {"agree": 3, "disagree": 0}, "on_each_pair's_order": {"agree": 3, "disagree": 0}}, "RPBE against rev-vdW-DF2": {"on_each_member's_sign": {"agree": 3, "disagree": 0}, "on_each_pair's_order": {"agree": 3, "disagree": 0}, "mean_difference": 0.173, "mean_absolute_difference_as_percent_of_the_mean_size": 7.9, "mean_absolute_difference_in_changes_between_members_as_percent_of_their_mean_size": 15.9}, "BEEF-vdW against rev-vdW-DF2": {"on_each_member's_sign": {"agree": 3, "disagree": 0}, "on_each_pair's_order": {"agree": 3, "disagree": 0}, "mean_difference": 0.11, "mean_absolute_difference_as_percent_of_the_mean_size": 5.0, "mean_absolute_difference_in_changes_between_members_as_percent_of_their_mean_size": 10.6}, "r²SCAN+rVV10 against rev-vdW-DF2": {"on_each_member's_sign": {"agree": 3, "disagree": 0}, "on_each_pair's_order": {"agree": 3, "disagree": 0}, "mean_difference": 0.273, "mean_absolute_difference_as_percent_of_the_mean_size": 12.5, "mean_absolute_difference_in_changes_between_members_as_percent_of_their_mean_size": 10.6}}}]}